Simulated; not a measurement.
{"material": "GaN with Gd on 16.7% of the cation sites, as a (0001) film at 0% biaxial strain", "series": ["GaN with 8 X on cation sites, in a cell of 48 formula units, as a film at 0% strain: the element X changes", "GaN with n Gd on cation sites, in a cell of 48 formula units, as a film at 0% strain: the number n changes", "GaN with 8 Gd on cation sites, in a cell of 48 formula units, as a film: the strain changes"], "method": "Plane-wave PAW DFT in our DFT code, with static nuclei, in a neutral periodic cell of 48 formula units, Ga40Gd8N48. Structures were searched with the learned potential PET-MAD, which also proposed the steps, and relaxed on r²SCAN+rVV10's forces at the k-point (¼, ¼, ¼). Values in r²SCAN, PBEsol and LDA are each relaxed again in that functional, on its own lattice, and HSE06's are single points on the r²SCAN+rVV10 structures. Energies, gaps and charges are taken on four k-points that include Γ, after a search for lower electronic states, which also tries spin in the main method, and in the others if the gap is narrow. A gap is between the last filled and the first empty level there, a defect's included. The smooth cutoff is centred at 570 eV, or 510 eV in HSE06. The film is a bulk cell with no surfaces, whose plane is held at this strain from the same composition's stress-free wurtzite phase (positive is tensile). Its height is free. The cations are in one fixed quasi-random arrangement. The 4f shell of Gd is held in the core. VASP 6.6.1 repeated the r²SCAN+rVV10 points at (¼, ¼, ¼) and 600 eV. Coordinations are Hoppe's effective ones, with their weighted bond lengths. The dopants' and vacancies' sites aren't searched again in the reversed state, so it can differ in energy. Uniform reversal is a climbing elastic band on which the columns of atoms along c are held in step. The atoms are otherwise free. A barrier is its top over the starting state. That top wasn't tested for a second unstable direction, so a lower way may lie beside it. The polarisation is half the charge that a reversal moves along c, by Berry phases. Those phases, and the images' and the reversed state's energies, are at (¼, ¼, ¼). The steepest slope is the field along c at which the band's own path would run downhill throughout. Nothing is relaxed in a field, so it only estimates the intrinsic coercive field. Real films switch by nuclei and moving walls, at lower fields. The free path holds no atoms, and its barrier depends on the cell's size. It was searched with PET-MAD, on which its way between the saddles rests. The other methods have only the saddle that is highest in the main one.", "known_errors": ["The checks against measurements give mean differences, for r²SCAN+rVV10 unless another method is named. Our marks were set beforehand. A value's is in brackets, and changes between compositions or stresses have to be within 50% of their size, with 80% going the right way.", "The polarisation, against the remanent one of AlScN, AlBN, AlYN, AlGdN, GaScN and ZnMgO films: 7% off on 15 values (mark 10%); the changes are 37% off; 6 of 6 go the right way. This met our marks.", "The steepest slope of a uniform reversal's energy against its polarisation, in stress-free cells, against alloy films' coercive fields: 4.0 times as large on 9 values (mark 50%). This missed our marks. In clamped AlScN it's 6 times. Films switch by nuclei and moving walls.", "That slope's relative changes, against those of coercive fields: the changes are 39% off; 12 of 14 go the right way. This met our marks.", "Barriers have no measured values. Other dopants weren't checked, nor the effects of vacancies.", "VASP's r²SCAN+rVV10 differs by 1% on 6 barriers (of 228 meV per formula unit on average).", "In undoped crystals, on 24 barriers (of 409 meV per formula unit on average), the differences from the RPA are 3% for r²SCAN+rVV10, 4% for r²SCAN, 8% for PBEsol, 4% for LDA and 2% for HSE06.", "The free path is searched twice, the second time harder, and the lower sound one is kept. ", "Our DFT code warns that the Berry phases' mesh is coarse, but 2×2×4 k-points changed 7 polarisations by 0.2% at most.", "Another quasi-random arrangement of the dopants changed 12 uniform barriers by 4% on average, and 19 meV per formula unit at most."], "starting_state": {"r²SCAN+rVV10": {"a_A": 3.29, "c_A": 5.267, "c_over_a": 1.601, "mean_u": 0.3814, "least_and_most_buckling_of_a_column_A": [0.28, 0.73], "volume_per_cation_site_A3": 24.69, "by_element": {"Ga": {"coordination": 4.0, "bond_A": 1.96, "bader_charge_e": 1.64}, "Gd": {"coordination": 4.0, "bond_A": 2.244, "bader_charge_e": 1.9}, "N": {"coordination": 3.7, "bond_A": 1.978, "bader_charge_e": -1.68}}, "mean_stress_in_the_plane_GPa": 0.0}, "gap_eV": {"r²SCAN+rVV10": 2.22, "HSE06": 3.09}}, "uniform_reversal": {"by the layered hexagonal structure": {"motion": "Each buckled layer flattens, and buckles the other way.", "barrier_meV_per_formula_unit": {"r²SCAN+rVV10": 459.3, "r²SCAN": 450.1, "PBEsol": 432.4, "LDA": 455.4, "HSE06": 458.5, "r²SCAN+rVV10 in VASP": 463.0}, "polarisation_uC_per_cm2": {"r²SCAN+rVV10": 120.9, "r²SCAN": 120.3, "PBEsol": 120.6, "LDA": 123.0}, "steepest_slope_as_a_field_there_and_back_MV_per_cm": {"r²SCAN+rVV10": [37.9, 37.7], "r²SCAN": [37.3, 36.9], "PBEsol": [35.7, 35.6], "LDA": [38.0, 37.8]}, "reversed_state's_energy_meV_per_formula_unit": {"r²SCAN+rVV10": 4.5, "r²SCAN": 4.3, "PBEsol": 3.7, "LDA": 4.2}, "r²SCAN+rVV10": {"anions'_mean_travel_against_the_cations_A": 1.248, "effective_charge_of_an_anion_over_that_travel_e": -2.98, "images": {"charge_switched_uC_per_cm2": [0.0, 3.1, 14.3, 32.9, 57.3, 87.2, 121.0, 152.9, 180.8, 205.4, 224.9, 238.2, 241.7], "energy_meV_per_formula_unit": [0.0, 6.5, 44.3, 140.9, 279.9, 407.2, 459.8, 413.5, 301.2, 164.6, 58.9, 12.0, 4.5], "largest_force_left_eV_per_A": 0.03}}, "top": {"r²SCAN+rVV10": {"a_A": 3.29, "c_A": 5.208, "c_over_a": 1.583, "mean_u": 0.5001, "least_and_most_buckling_of_a_column_A": [-0.01, 0.01], "volume_per_cation_site_A3": 24.41, "by_element": {"Ga": {"coordination": 3.2, "bond_A": 1.87, "bader_charge_e": 1.65}, "Gd": {"coordination": 4.1, "bond_A": 2.222, "bader_charge_e": 1.91}, "N": {"coordination": 2.8, "bond_A": 1.883, "bader_charge_e": -1.7}}, "mean_stress_in_the_plane_GPa": -14.0}, "gap_eV": {"r²SCAN+rVV10": 2.04, "HSE06": 2.81}}}}, "lowest_free_path_found": {"search": "PET-MAD relaxed 10 paths, towards 1 reversed state. The one that was kept, by its r²SCAN+rVV10 top, began as the route by the layered hexagonal structure, taken by single columns. It has 18 high summits in PET-MAD, of which r²SCAN+rVV10 refined 1.", "barrier_meV_per_formula_unit": {"r²SCAN+rVV10": 93.7, "r²SCAN": 87.9, "PBEsol": 88.1, "LDA": 94.6, "HSE06": 85.2, "r²SCAN+rVV10 in VASP": 94.2}, "r²SCAN+rVV10": {"barrier_eV_per_cell": 4.5, "barrier_over_the_lowest_uniform_one": 0.2, "columns_at_the_top": {"under a fifth of the way": 10, "on their way": 1, "over four fifths of the way": 13}}, "top": {"r²SCAN+rVV10": {"a_A": 3.29, "c_A": 5.373, "c_over_a": 1.633, "mean_u": 0.5128, "least_and_most_buckling_of_a_column_A": [-0.77, 0.77], "volume_per_cation_site_A3": 25.19, "by_element": {"Ga": {"coordination": 3.9, "bond_A": 1.953, "bader_charge_e": 1.64}, "Gd": {"coordination": 4.0, "bond_A": 2.251, "bader_charge_e": 1.92}, "N": {"coordination": 3.6, "bond_A": 1.97, "bader_charge_e": -1.69}}, "mean_stress_in_the_plane_GPa": -0.5}, "gap_eV": {"r²SCAN+rVV10": 1.96, "HSE06": 2.78}}}, "changes": {"from": "GaN with Gd on 16.7% of the cation sites, stress-free", "the barrier to uniform reversal by the layered hexagonal structure, in meV per formula unit": {"r²SCAN+rVV10": 83.4, "r²SCAN": 69.4, "PBEsol": 85.2, "LDA": 94.5, "HSE06": 80.9, "methods_agree_on_the_sign": "yes"}, "the barrier on the lowest free path found, in meV per formula unit": {"r²SCAN+rVV10": 3.5, "r²SCAN": 2.7, "PBEsol": 3.0, "LDA": 3.8, "HSE06": 2.9, "methods_agree_on_the_sign": "yes"}, "the polarisation that reverses by the layered hexagonal structure, in μC/cm²": {"r²SCAN+rVV10": 0.2, "r²SCAN": 0.1, "PBEsol": 0.1, "LDA": 0.1, "methods_agree_on_the_sign": "too close to tell"}}, "r²SCAN+rVV10_structure_at_the_top_by_the_layered_hexagonal_structure": {"cell_A": [[9.87, 0.0, 0.0], [0.0, 11.397, 0.0], [0.0, 0.0, 10.416]], "fractional_positions": {"Ga": "0.9986 0.0054 0.9659; 0.1645 0.2462 0.9581; 0.9994 0.1640 0.2217; 0.1695 0.4086 0.2141; 0.9913 0.9979 0.4737; 0.1531 0.2448 0.4798; 0.9916 0.1688 0.7212; 0.1612 0.4057 0.7221; 0.0059 0.4976 0.9506; 0.1577 0.7577 0.9623; 0.0078 0.6785 0.2096; 0.1646 0.9306 0.1880; 0.9927 0.5003 0.4944; 0.1536 0.7499 0.4666; 0.9930 0.6686 0.7342; 0.1570 0.9270 0.7430; 0.3324 0.0068 0.9658; 0.4977 0.2531 0.9686; 0.3273 0.1740 0.2233; 0.5039 0.3957 0.2217; 0.5057 0.2442 0.4771; 0.3273 0.1588 0.7157; 0.3311 0.4938 0.9640; 0.4966 0.7478 0.9571; 0.4957 0.9327 0.2162; 0.5060 0.7503 0.4834; 0.5048 0.9216 0.7226; 0.8343 0.2582 0.9733; 0.6688 0.1587 0.2372; 0.6732 0.9960 0.4753; 0.8334 0.2492 0.4734; 0.6725 0.1604 0.7070; 0.8387 0.4189 0.7248; 0.6683 0.5013 0.9779; 0.8383 0.7440 0.9727; 0.8428 0.9197 0.2311; 0.6739 0.5000 0.4691; 0.8386 0.7488 0.4744; 0.6815 0.6740 0.7244; 0.8381 0.9153 0.7138", "Gd": "0.3276 0.9976 0.4669; 0.5144 0.4090 0.7239; 0.3193 0.6625 0.2083; 0.3275 0.4863 0.4652; 0.3239 0.6747 0.7209; 0.6706 0.0010 0.9698; 0.8495 0.4192 0.2228; 0.6647 0.6759 0.2224", "N": "0.0009 0.0059 0.2106; 0.1581 0.2475 0.2000; 0.9952 0.1593 0.4870; 0.1341 0.4011 0.4835; 0.9928 0.0060 0.7294; 0.1636 0.2406 0.7380; 0.9920 0.1705 0.9563; 0.1685 0.4124 0.9535; 0.0397 0.5220 0.2175; 0.1494 0.7727 0.1669; 0.0016 0.6609 0.4919; 0.1392 0.9061 0.4654; 0.0028 0.4991 0.7278; 0.1393 0.7678 0.7625; 0.9958 0.6602 0.9520; 0.1675 0.9310 0.9663; 0.3288 0.0092 0.2259; 0.5028 0.2349 0.2322; 0.3275 0.1917 0.4615; 0.5284 0.4051 0.4875; 0.3271 0.9944 0.7069; 0.4988 0.2195 0.7121; 0.3349 0.1697 0.9771; 0.4974 0.4177 0.9556; 0.3400 0.4676 0.2343; 0.4856 0.7769 0.2126; 0.3290 0.6856 0.4686; 0.5209 0.9097 0.4954; 0.3180 0.4876 0.6965; 0.5227 0.7567 0.7279; 0.3303 0.6595 0.9635; 0.4778 0.9096 0.9437; 0.6699 0.9965 0.2127; 0.8341 0.2315 0.2485; 0.6691 0.1590 0.4754; 0.8336 0.4177 0.4636; 0.6768 0.9988 0.7327; 0.8292 0.2566 0.6983; 0.6682 0.1911 0.9689; 0.8419 0.4202 0.9839; 0.6481 0.4881 0.1900; 0.8581 0.7595 0.2573; 0.6669 0.6623 0.4640; 0.8320 0.9156 0.4646; 0.6965 0.5172 0.7566; 0.8382 0.7548 0.6898; 0.6677 0.6726 0.9825; 0.8569 0.9017 0.9806"}}, "run_times": ["one route's r²SCAN+rVV10 relaxations and elastic bands in our DFT code, with starts and steps from PET-MAD (96 atoms): 2,429 s on 8 vCPUs (Intel Xeon).", "a search for paths with PET-MAD, and its r²SCAN+rVV10 saddles in our DFT code, 2 runs (96 atoms): 1,843 to 4,379 s each on 16 vCPUs (AMD EPYC, Intel Xeon).", "r²SCAN+rVV10 single points in our DFT code, with a search for lower electronic states and Bader charges (96 atoms): 1,102 s on 8 vCPUs (Intel Xeon).", "the phases, bands and saddle relaxed again in r²SCAN, in our DFT code, with steps from PET-MAD (96 atoms): 887 s on 8 vCPUs (Intel Xeon).", "r²SCAN single points in our DFT code, with a search for lower electronic states (96 atoms): 217 s on 8 vCPUs (AMD EPYC).", "the phases, bands and saddle relaxed again in PBEsol, in our DFT code, with steps from PET-MAD (96 atoms): 625 s on 8 vCPUs (AMD EPYC).", "PBEsol single points in our DFT code, with a search for lower electronic states (96 atoms): 483 s on 8 vCPUs (Intel Xeon).", "the phases, bands and saddle relaxed again in LDA, in our DFT code, with steps from PET-MAD (96 atoms): 514 s on 8 vCPUs (Intel Xeon).", "LDA single points in our DFT code, with a search for lower electronic states (96 atoms): 630 s on 8 vCPUs (Intel Xeon).", "HSE06 single points in our DFT code, with a search for lower electronic states (96 atoms): 32 s on one H100.", "r²SCAN+rVV10 single points in our DFT code, with a search for lower electronic states and Berry phases (96 atoms): 890 s on 8 vCPUs (Intel Xeon).", "r²SCAN single points in our DFT code, with a search for lower electronic states and Berry phases (96 atoms): 368 s on 8 vCPUs (AMD EPYC).", "PBEsol single points in our DFT code, with a search for lower electronic states and Berry phases (96 atoms): 907 s on 8 vCPUs (Intel Xeon).", "LDA single points in our DFT code, with a search for lower electronic states and Berry phases (96 atoms): 959 s on 8 vCPUs (Intel Xeon)."]}